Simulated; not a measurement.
{"formula": "TiO2", "space_group": "P4_2/mnm", "property": "point defect", "of": {"defect": "As on O's site"}, "method": {"name": "HSE06 supercell at one k-point, with the atoms relaxed from where r²SCAN left them after a search in PBEsol, and corrected for its size, with r²SCAN's changes of energy in a larger supercell of 192 atoms", "program": "VASP 6.6.1, with our DFT code for the band gap and the permittivities, and pydefect 0.10.1 for the correction", "known_error": "This sort of defect wasn't checked systematically, but donors' levels deeper than 0.1 eV were 0.3 eV from measured ones on average, and anion vacancies' 0.5 eV; those tests had no larger supercell and no relaxation in the hybrid. This method failed a later check on impurities of many sorts, though it would have passed without the cases in Ge. It missed 11 of 52 measured levels, and we allowed at most a fifth. With each missed one put at a band edge, it was off by 17% of the gap on average, and a guess of mid-gap by 24%. That leaves out 54 more, which it hadn't settled or hadn't been run for. Of the 33 in hosts other than Ge it missed 2, and was off by 9%, against that guess's 24%."}, "notes": ["Charges from +3 to −1 were calculated, in a supercell of 78 atoms whose images lie 9.7 Å apart. There, at one mean-value k-point, away from Γ, VASP relaxed 23 defect structures with PBEsol, and then, with r²SCAN, the best at each charge that the defect held. A relaxation stops, often at its first step in the second functional, once it is predicted to gain under 4 meV more in the first or 8 meV in the second, and that gain is counted. One that runs out of steps may have up to 50 meV left. The size correction (after Kumagai and Oba) uses a static permittivity of over 200.", "In such a compound of Ti, HSE06's gap may be too wide as well as too narrow, and the levels' depths err with it.", "The remaining notes are on the crystal's structure and ground state.", "A real form can lie above another if it is made at high pressure or temperature. DFT can also misrank two forms, as r²SCAN puts rutile above anatase, and hcp Co above bcc.", "The gap in r²SCAN is typically 20 to 30% too narrow, by our tests."], "caution": "Some of these results are doubtful; see the notes after them.", "structure": {"cell": {"a": 4.597, "c": 2.954}, "sites": [["Ti", "2a", 0, 0, 0], ["O", "4f", 0.3046, 0.3046, 0]], "relaxed_in": "r²SCAN", "starting_structure": "a measured one from the Crystallography Open Database"}, "values": {"host_band_gap_eV": 3.4, "stable_charges": null, "transition_levels": [{"charges": "+3/+1", "above_valence_band_eV": null, "below_conduction_band_eV": null}, {"charges": "+1/-1", "above_valence_band_eV": 2.94, "below_conduction_band_eV": 0.47}]}, "ground_state": {"method": "r²SCAN", "program": "our DFT code", "energy_above_hull_meV_per_atom": 14, "magnetic_order": "none"}, "notes_on_the_results": {"notes": ["VASP then relaxed the perfect cell and four of the defect's structures in HSE06, on the same lattice. The perfect cell's atoms moved by up to 0.01 Å, which gained 0.03 eV, and the defect's structures were given the same moves beforehand. The valence-band top is the perfect cell's highest level, moved by r²SCAN's step from its k-point to the true top. The gap of 3.40 eV is HSE06's by our DFT code on r²SCAN's structure, plus the 0.02 eV by which relaxing widened it at the cell's k-point.", "With r²SCAN, VASP also relaxed the states that are stable or nearly so in a larger supercell, of 192 atoms whose images lie 13.0 Å apart, and corrected them likewise. That changed their energies by +0.24 eV at +3, −0.03 eV at +1, +0.04 eV at 0 and +0.01 eV at −1. HSE06 wasn't run in that cell, and its energies at those charges are given the same changes.", "As the Fermi level rises through the gap, the defect's charge seems to go from +3 to +1, then −1. (+3/+1) isn't settled: at a charge of +2, its electron might trap itself in so polar a crystal, and no distortion that would trap it was calculated. Whatever that state's energy, the charges +3 and +1 cross 2.86 eV above the valence-band top and 0.54 eV below the conduction-band bottom. The charge of +1 may not be stable at all, since the state at a charge of +2 may lie lower. (+1/−1) lies 2.94 eV above the valence-band top and 0.47 eV below the conduction-band bottom. It takes more than one electron at once (negative U), and there the charge 0 lies 0.34 eV higher.", "Counting from the valence-band top, the study from r²SCAN's energies, in HSE06's gap of 3.38 eV on r²SCAN's structure, has (+3/+1) unsettled at 2.68 eV; (+1/−1) at 2.77 eV.", "At a charge of −1, it has 4 Ti at 2.38 to 2.59 Å and 6 O at 2.62 to 2.77 Å, where O had 3 Ti at 1.94 to 1.99 Å and 5 O at 2.52 to 2.78 Å, and lies 0.7 Å off the site. At a charge of +1, it has 1 O at 1.85 Å, where O had 3 Ti at 1.94 to 1.99 Å (of which 3 Ti are now 2.39 to 2.48 Å away), and lies 0.8 Å off the site. At a charge of +3, it has 2 O at 1.80 Å, where O had 3 Ti at 1.94 to 1.99 Å (of which 3 Ti are now 2.39 to 3.15 Å away), and lies 1.2 Å off the site, and one Ti atom has moved 1.2 Å away from the defect's site.", "The defect's own relaxation in HSE06 gained 0.05 eV at +3, 0.06 eV at +1, 0.06 eV at 0 and 0.05 eV at −1.", "The following capture's numbers are only for information, and aren't settled, since one of its two states isn't counted as stable. At a charge of −1 the defect can capture a hole from the valence-band top, which frees 2.60 eV. The atoms then move, by 5.0 amu^½ Å in mass-weighted distance, and give 0.96 eV to phonons, so the emission peaks at 1.64 eV. Of that relaxation, 0.28 eV is the correction for the cell's size, mostly for the ions' polarisation beyond it. The motion and its forces are only those within the cell. By the forces that set off that motion, the phonons' mean energy is 45 meV, and so the Huang–Rhys factor is 21. That makes the band 0.49 eV wide at half its height in the cold, and 0.58 eV at 300 K. The two states' parabolas cross 0.70 eV up, which is the classical barrier to capture without light. Any error in HSE06's gap passes into these energies. This capture is at the level (0/−1), 2.60 eV above the valence-band top and 0.81 eV below the conduction-band bottom. That isn't among the levels above, since the state at a charge of 0 misses being stable by 0.34 eV where it comes nearest. In that state, with one unpaired electron and 58% of the atoms' spin on one As, it has 3 Ti at 2.37 Å and 5 O at 2.68 to 2.80 Å, where O had 3 Ti at 1.94 to 1.99 Å and 5 O at 2.52 to 2.78 Å, and lies 0.4 Å off the site.", "No charge more positive than +3 was calculated, though it may reach one, so a level may be missing. Only the nearest neighbours are listed, so longer bonds may be left out.", "This defect has no settled list of stable charges in HSE06, so the functionals aren't compared on those, or on whether it has donor or acceptor levels. The one level that can be compared is (+1/−1): r²SCAN and HSE06 put it 82% and 86% of the way up their gaps, and differ by 4% of the gap. Levels that aren't settled in HSE06 are left out of this comparison, and the functionals may differ more on those. These results aren't independent: the hybrid starts from r²SCAN's structures and spins and tries no other charge, and r²SCAN takes HSE06's band edges. The defect wasn't calculated in DD-RSH-CAM.", "The remaining notes are on the crystal's structure and ground state.", "The crystal lies 14 meV per atom above another structure of this formula, a measured one (COD 7206075) in space group I4_1/amd."]}, "run_times": {"this_property": ["Our DFT code, r²SCAN single point (6 atoms, 144 k-points): 5 s on 4 vCPUs (AMD EPYC).", "Our DFT code, HSE06 single point with band energies (6 atoms, 200 k-points, bands at 3 k-points): 17 s on 16 vCPUs (AMD EPYC).", "Our DFT code, r²SCAN single point with band energies (6 atoms, 490 k-points, bands at 4 k-points): 9 s on 4 vCPUs (Intel Xeon).", "Our DFT code, r²SCAN DFPT Γ-point phonons, permittivity and Born charges with their ground state (6 atoms, 216 k-points, further k-points of its own for the field's response): 23 s on 4 vCPUs (AMD EPYC).", "Our DFT code, r²SCAN DFPT Γ-point phonons with their ground state (6 atoms, 882 k-points): 14 s on 16 vCPUs (AMD EPYC).", "pydefect, finite-size charge corrections, 29 runs: 2 to 4 s each on 4 vCPUs (AMD EPYC), summing to 65 s.", "Its runs, timed or not, include those on the perfect crystal, and the semilocal search for the defect's structures."]}}